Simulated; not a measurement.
{"formula": "Hf3Zr3CoGa2", "space_group": "P-62m", "property": "plasma frequency and Fermi velocity", "method": {"name": "r²SCAN", "program": "The DFT code and BoltzTraP2 26.3.1", "known_error": "In our tests on 28 metals, its plasma frequencies missed the measured ones by 13% in the median and were mostly too high, most of all in the magnets Fe and FeSn, at 1.7 and 2.6 times the measured."}, "notes": ["BoltzTraP2 interpolated the bands from 132 irreducible k-points. The sums over the Fermi surface are at 300 K, without spin–orbit coupling. The plasma frequency is Drude's, unscreened. All electrons are taken to have one mean free path λ, which isn't calculated. Correlations that make electrons heavier are left out.", "These are the figures of the magnetic order that is given, and can change much with that order.", "The remaining notes are on the crystal's structure and ground state.", "r²SCAN puts the magnetic metals Cr, Fe and Co too low in energy beside many of their compounds, so one that has been made can seem unstable, most of all where that element is among its competing phases."], "caution": "The crystal's structure or ground state is in some doubt; see the notes after the results.", "values": {"plasma_frequency_eV": 3.71, "rms_fermi_velocity_1e5_m_per_s": 3.12, "resistivity_times_mean_free_path_1e-16_ohm_m2": 12.6, "lowest_plasma_frequency_eV": 2.31, "highest_plasma_frequency_eV": 5.52, "resistivity_times_mean_free_path_along_best_axis_1e-16_ohm_m2": 6.59, "resistivity_times_mean_free_path_along_worst_axis_1e-16_ohm_m2": 23.0, "spin_polarisation_of_current_percent": 16}, "structure": {"cell": {"a": 7.762, "c": 3.366}, "sites": [["Hf", "3f", 0.2456, 0, 0], ["Zr", "3g", 0.5963, 0, 0.5], ["Co", "1b", 0, 0, 0.5], ["Ga", "2c", "1/3", "2/3", 0]], "relaxed_in": "r²SCAN", "starting_structure": "a calculated one from the Open Quantum Materials Database"}, "ground_state": {"method": "r²SCAN", "program": "dft", "energy_above_hull_meV_per_atom": 13, "magnetic_order": "ferromagnetic", "kind_of_order_is_decided_in_this_method": false}, "notes_on_the_results": {"notes": ["The plasma frequency is 2.31 eV in the ab plane and 5.52 along c, with a root mean square of 3.71.", "The resistivity times λ is 23.0 × 10⁻¹⁶ Ω m² in the ab plane and 6.59 along c, with a harmonic mean of 12.6.", "The mean plasma frequency is 2.82 eV for the majority spin and 2.41 eV for the minority spin, which add in squares. In these sums the two spins have 0.43 and 0.62 states per eV and atom, with root-mean-square velocities of 3.72 and 2.64 × 10⁵ m/s. With one relaxation time, the current's spin polarisation is 16%, in favour of the majority spin.", "The remaining notes are on the crystal's structure and ground state.", "The magnetic order is undecided, since the lowest states are too close to rank with confidence. DFT often gives a metal weak moments that the real one lacks, so this one's may not be real."]}, "run_times": {"this_property": ["r²SCAN single point with band energies, 3 runs (9 atoms, 735 k-points, spin-polarised): from 30 s (bands at 56 k-points) to 66 s (bands at 320 k-points) on 16 vCPUs (AMD EPYC), summing to 2.2 min.", "BoltzTraP2, band interpolation and Boltzmann transport, 2 runs (9 atoms): 5 s (18 bands, 56 irreducible k-points) and 6 s (19 bands, 132 irreducible k-points) on 4 vCPUs (Intel Xeon).", "Together these used 36 vCPU-minutes."]}}